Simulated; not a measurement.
{"formula": "UNb3O10", "space_group": "Fddd", "property": "effective masses", "method": {"name": "r²SCAN+U without spin–orbit coupling or phonons, as the bare bands' conductivity masses, averaged over each edge's carriers at 300 K", "program": "The DFT code and BoltzTraP2 26.3.1"}, "notes": ["A carrier's mass is the harmonic mean over directions.", "The distance to the next band is the least at one k-point, among the states within 0.1 eV of the edge.", "A density-of-states mass is that of one band with both spins which would hold as many carriers.", "The moments are held in their order, which a real crystal may have lost at 300 K. Another order, even of nearly the same energy, can halve or double a heavy mass.", "Values are capped at 50 mₑ. A heavier mass is only rough, and the interpolation's noise can make it far too light.", "These masses can depend strongly on the U, and with the same U two codes differed by a quarter in one of our tests. Real carriers in such a crystal may hop as small polarons, which are left out.", "In reality an actinide's 5f bands are much changed by spin–orbit coupling and by correlation, which are left out, so the figures for any edge that is made of them are only a rough guide.", "Coordinates of k are in the reciprocal axes of the conventional cell.", "The remaining notes are on the crystal's structure and ground state.", "The ground state's moments on uranium are the spins alone, without the orbital moments that spin–orbit coupling brings. The real moments on uranium, and their order, may be quite different, or they may vanish.", "In our tests on UO₂, CeO₂ and CeF₃, the gap in r²SCAN+U was about 1 to 3 eV too narrow (against the measured gaps in Chen and Kaltsoyannis, J. Phys. Chem. C 126, 11426, 2022; Lukens et al., Chemical Science, 2023; and Itoh et al., Journal of Luminescence, 2009).", "With spin–orbit coupling a gap in r²SCAN+U is usually too narrow, so it needn't be nearer the real one than the gap without.", "r²SCAN+U can choose the wrong magnetic order, or give one to a crystal that really has none."], "caution": "Some of these results are doubtful; see the notes after them.", "structure": {"origin_choice": 2, "cell": {"a": 7.449, "b": 12.857, "c": 15.871}, "sites": [["U", "8a", 0.125, 0.125, 0.125], ["Nb", "8b", 0.125, 0.125, 0.625], ["Nb", "16g", 0.125, 0.125, 0.3849], ["O", "16f", 0.125, 0.3271, 0.125], ["O", "16g", 0.125, 0.125, 0.0071], ["O", "16g", 0.125, 0.125, 0.5004], ["O", "32h", 0.0712, 0.2735, 0.8779]], "relaxed_in": "r²SCAN+U (U = 1 eV on uranium)", "starting_structure": "a measured one from the Crystallography Open Database"}, "values": {"electron_mass_mₑ": 1.2, "electron_masses_by_direction_mₑ": {"along c": 0.82, "along b": 1.4, "along a": 1.9}, "electron_density_of_states_mass_mₑ": 1.7, "effective_density_of_conduction_states_at_300_K_per_cm3": 5.7e+19, "conduction_bottom_at": "near k = (0, 0, 0.4)", "distance_to_the_next_conduction_band_of_its_spin_eV": 0.18, "distance_to_the_conduction_bottom_of_the_other_spin_eV": 0.01, "hole_mass_mₑ": "over 50", "hole_masses_by_direction_mₑ": {"along a": 36, "along b": "over 50", "along c": "over 50"}, "hole_density_of_states_mass_mₑ": 17, "effective_density_of_valence_states_at_300_K_per_cm3": 1.8e+21, "valence_top_at": "Γ", "distance_to_the_next_valence_band_of_its_spin_eV": 0.0, "distance_to_the_valence_top_of_the_other_spin_eV": 1.45}, "ground_state": {"method": "r²SCAN+U", "program": "dft", "energy_above_hull_meV_per_atom": 3, "magnetic_order": "ferromagnetic", "kind_of_order_is_decided_in_this_method": false}, "notes_on_the_results": {"notes": ["The valence band comes within 0.02 eV of its top at a point near k = (0, 0, 0.4) too.", "Holes, whose edge lies at Γ: 35.8 mₑ along a, 180 along b and 320 along c, with a harmonic mean of 82. Their band comes within 0.02 eV of that edge at a point near k = (0, 0, 0.4), where the gap counts as direct. Their density-of-states mass, that of one band with both spins which would hold as many carriers as all their valleys do, is 17.1 mₑ. At the edge's own wavevector, the next band of its spin lies 0.02 eV lower. Among the states within 0.1 eV of the edge, that vertical distance falls to zero. The other spin's edge lies about 1.45 eV lower.", "The gap of these bands, 1.33 eV, is well under HSE06's, 2.26, so their edges may be other states than the real ones, or have other shapes.", "The remaining notes are on the crystal's structure and ground state.", "The magnetic order is undecided, since the lowest states are too close to rank with confidence."], "on_the_method": {"known_error": "We have no test on magnets or on bands as narrow as its holes', whose masses depend strongly on the functional and the U, and whose real carriers often hop as small polarons."}}, "run_times": {"this_property": ["r²SCAN+U single point with band energies, 6 runs (28 atoms, 5×5×5 k-mesh, spin-polarised): from 37 s (bands at 1 k-point) to 2.6 min (bands at 320 k-points) on 16 vCPUs (AMD EPYC), summing to 9.7 min.", "BoltzTraP2, band interpolation and Boltzmann transport (28 atoms, 8 bands, 307 irreducible k-points): 5 s on 4 vCPUs (Intel Xeon).", "Together these used 2.6 vCPU-hours."]}}